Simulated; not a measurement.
{"formula": "CaPbTi2O6", "space_group": "Amm2", "property": "electric field gradients and quadrupole couplings", "method": {"name": "r²SCAN", "program": "dft", "known_error": "In our tests on 74 crystals, 83 quadrupole couplings of various elements lay typically 10% from the measured ones, and within 25% four times in five, though small ones can be far off."}, "notes": ["The gradients are for atoms at rest. Vzz is the tensor's principal value of largest size. A coupling is the size of eQVzz/h, for the isotope's tabulated quadrupole moment Q (Stone, IAEA, INDC(NDS)-0833, 2021). A site's number counts its element's sites in the structure's order.", "Spin–orbit coupling is left out, which can move the gradients at and beside Pb. In our tests it moved some heavy elements' by next to nothing, and Bi's in Bi₂Se₃ by over half.", "We haven't compared a gradient at Pb with measurement, so the known error doesn't cover it.", "The remaining notes are on the crystal's structure and ground state.", "The gap in r²SCAN is typically 20 to 30% too narrow, by our tests."], "caution": "Some of these results are doubtful; see the notes after them.", "structure": {"cell": {"a": 3.752, "b": 7.552, "c": 8.99}, "sites": [["Ca", "2a", 0, 0, 0], ["Pb", "2a", 0, 0, 0.477], ["Ti", "4e", 0.5, 0.2453, 0.7131], ["O", "2b", 0.5, 0, 0.1842], ["O", "2b", 0.5, 0, 0.6359], ["O", "4d", 0, 0.2459, 0.6549], ["O", "4e", 0.5, 0.204, 0.9052]], "relaxed_in": "r²SCAN", "starting_structure": "a calculated one from the Materials Project"}, "values": {"sites": {"Ca": {"Vzz_1e21_V_per_m2": 2.12, "asymmetry": 0.33, "isotope": "43Ca", "quadrupole_coupling_size_MHz": 2.1, "highest_NQR_line_MHz": 0.444}, "Pb": {"Vzz_1e21_V_per_m2": -17.8, "asymmetry": 0.94}, "Ti": {"Vzz_1e21_V_per_m2": 3.43, "asymmetry": 0.11, "Vzz_axis": "at 21° to its shortest bond (to O)", "isotope": "49Ti", "quadrupole_coupling_size_MHz": 20.5, "highest_NQR_line_MHz": 4.38}, "O1": {"Vzz_1e21_V_per_m2": 2.54, "asymmetry": 0.67, "isotope": "17O", "quadrupole_coupling_size_MHz": 1.57, "highest_NQR_line_MHz": 0.439}, "O2": {"Vzz_1e21_V_per_m2": 1.35, "asymmetry": 0.88, "isotope": "17O", "quadrupole_coupling_size_MHz": 0.836, "highest_NQR_line_MHz": 0.226}, "O3": {"Vzz_1e21_V_per_m2": -2.59, "asymmetry": 0.71, "isotope": "17O", "quadrupole_coupling_size_MHz": 1.6, "highest_NQR_line_MHz": 0.445}, "O4": {"Vzz_1e21_V_per_m2": 0.52, "asymmetry": 0.96, "isotope": "17O", "quadrupole_coupling_size_MHz": 0.323, "highest_NQR_line_MHz": 0.086}}}, "ground_state": {"method": "r²SCAN", "program": "dft", "energy_above_hull_meV_per_atom": 13, "magnetic_order": "none"}, "notes_on_the_results": {"notes": ["Among the atoms of Ti, Vzz lies along 2 different directions.", "Where the asymmetry is near 1, Vzz's sign and axis say little."]}, "run_times": {"this_property": ["r²SCAN single point with electric field gradients (10 atoms, 300 k-points): 31 s on 4 vCPUs (Intel Xeon)."]}}